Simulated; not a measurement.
{"formula": "C14H14N4S4", "space_group": "C2/c", "property": "effective masses", "method": {"name": "r²SCAN+rVV10 without spin–orbit coupling or phonons, as the bare bands' conductivity masses, averaged over each edge's carriers at 300 K", "program": "The DFT code and BoltzTraP2 26.3.1"}, "notes": ["A carrier's mass is the harmonic mean over directions.", "The distance to the next band is the least at one k-point, among the states within 0.1 eV of the edge.", "Values are capped at 50 mₑ. A heavier mass is only rough, and the interpolation's noise can make it far too light.", "Coordinates of k are in the reciprocal axes of the conventional cell.", "The remaining notes are on the crystal's structure and ground state.", "In a crystal of molecules, the gap in r²SCAN+rVV10 was typically 35 to 45% narrower than by G₀W₀ in our tests."], "structure": {"cell": {"a": 17.673, "b": 9.006, "c": 10.982, "beta": 115.12}, "sites": [["C", "8f", 0.0409, 0.2322, 0.2992], ["C", "8f", 0.0418, 0.4994, 0.7982], ["C", "8f", 0.082, 0.3657, 0.3468], ["C", "8f", 0.0889, 0.3583, 0.8527], ["C", "8f", 0.1179, 0.1261, 0.024], ["C", "8f", 0.1834, 0.1069, 0.6123], ["C", "8f", 0.2142, 0.2499, 0.683], ["H", "8f", 0.0729, 0.1284, 0.3384], ["H", "8f", 0.0726, 0.2706, 0.7774], ["H", "8f", 0.1466, 0.3671, 0.4209], ["H", "8f", 0.1562, 0.3767, 0.8961], ["H", "8f", 0.1633, 0.3306, 0.6554], ["H", "8f", 0.2384, 0.2052, 0.3455], ["H", "8f", 0.2401, 0.234, 0.7919], ["N", "8f", 0.1719, 0.0863, 0.9772], ["N", "8f", 0.2089, 0.0468, 0.5284], ["S", "8f", 0.062, 0.2912, 0.9868], ["S", "8f", 0.1081, -0.0013, 0.1348]], "relaxed_in": "r²SCAN+rVV10", "starting_structure": "a measured one from the Crystallography Open Database"}, "values": {"electron_mass_mₑ": 3.4, "electron_masses_by_direction_mₑ": {"along c": 1.7, "along b": 4.2, "normal to the bc plane": 21}, "electron_density_of_states_mass_mₑ": 5.2, "effective_density_of_conduction_states_at_300_K_per_cm3": 3e+20, "conduction_bottom_at": "near k = (0, 0.33, 0)", "distance_to_the_next_conduction_band_eV": 0.02, "hole_mass_mₑ": 8.7, "hole_masses_by_direction_mₑ": {"at 5° from c": 5.5, "along b": 6.8, "at 5° from the normal to the bc plane": "over 50"}, "hole_density_of_states_mass_mₑ": 8.1, "effective_density_of_valence_states_at_300_K_per_cm3": 5.8e+20, "valence_top_at": "zone-boundary point k = (0.5, 0.5, 0)", "distance_to_the_next_valence_band_eV": 0.0}, "ground_state": {"method": "r²SCAN+rVV10", "program": "dft", "energy_above_hull_meV_per_atom": 251, "magnetic_order": "none"}, "notes_on_the_results": {"notes": ["Holes, whose edge lies at the zone-boundary point k = (0.5, 0.5, 0): 5.53 mₑ at 5° from c, 6.85 along b and 53 at 5° from the normal to the bc plane, with a harmonic mean of 8.68. Their density-of-states mass, with all bands and valleys, is 8.14 mₑ. At the edge's own wavevector, the next band lies 0.13 eV lower. Among the states within 0.1 eV of the edge, that vertical distance falls to zero.", "The remaining notes are on the crystal's structure and ground state.", "Its volume ends 7% smaller than in the measured structure from which it began. The calculation leaves out thermal and zero-point expansion."], "on_the_method": {"known_error": "We have no test on crystals of molecules or on bands as narrow as its electrons' and holes', whose masses depend strongly on the functional, and whose real carriers often hop as small polarons."}}, "run_times": {"this_property": ["r²SCAN+rVV10 single point with band energies, 7 runs (72 atoms, 16 k-points): from 12 s (bands at 8 k-points) to 3.6 min (bands at 262 k-points) on 16 vCPUs (Intel Xeon), summing to 11 min.", "BoltzTraP2, band interpolation and Boltzmann transport (72 atoms, 10 bands, 434 irreducible k-points): 10 s on 4 vCPUs (Intel Xeon).", "Together these used 2.9 vCPU-hours."]}}